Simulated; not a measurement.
{"material": "amorphous Si₃₀Ge₂₉Se₂₂S₁₉", "nominal_atomic_percent": {"Ge": 29.0, "S": 19.0, "Se": 22.0, "Si": 30.0}, "how_its_cells_were_made": "A learned potential (a NEP) cooled 6 melts of about 100 atoms (starting temperature 1200 K) at 0.7 K/ps, under 0.3 GPa, and another, PET-MAD, annealed them. VASP, in r²SCAN+rVV10 without spin, then relaxed each glass's atoms and volume at 0 K. The melts were cooled under a load, which was chosen to bring six trial glasses near their measured densities. So fast a quench leaves more disorder than a real glass has, and the composition may really crystallise or unmix.", "cell": "Number 6 of 6. One cell's values scatter about the glass's.", "atoms_in_the_cell": {"Ge": 29, "S": 19, "Se": 22, "Si": 30}, "structure": {"method": "A learned potential's quench, last relaxed in r²SCAN+rVV10 by our DFT code.", "cubic_cell_side_angstrom": 13.587, "positions_angstrom": {"Ge": [[12.22, 6.99, 12.29], [8.45, 10.21, 3.77], [7.98, 2.79, 12.04], [11.24, 0.12, 9.2], [2.52, 7.33, 11.73], [11.26, 0.27, 1.46], [11.29, 3.55, 4.34], [1.03, 3.87, 7.03], [8.05, 9.34, 6.86], [2.1, 13.17, 1.15], [7.05, 11.66, 7.5], [10.51, 4.38, 1.91], [1.89, 0.05, 10.5], [8.3, 5.64, 2.22], [13.48, 3.12, 9.13], [0.55, 6.03, 11.08], [11.64, 2.18, 12.21], [5.91, 3.64, 12.98], [0.47, 2.51, 13.14], [8.04, 0.41, 11.26], [3.4, 12.76, 5.61], [11.71, 13.35, 5.18], [3.95, 1.51, 10.55], [3.44, 1.5, 4.69], [5.3, 0.87, 8.56], [0.04, 0.68, 8.95], [11.94, 6.17, 0.93], [4.91, 7.22, 11.15], [9.8, 2.91, 0.08]], "S": [[6.28, 4.5, 9.27], [12.36, 10.76, 13.53], [5.05, 3.98, 3.04], [5.87, 0.24, 2.43], [2.29, 11.4, 10.4], [0.33, 7.01, 5.66], [8.73, 6.11, 11.15], [6.59, 3.11, 6.03], [6.7, 10.39, 2.25], [5.68, 8.17, 13.05], [3.62, 8.97, 8.32], [7.06, 7.8, 8.21], [5.8, 10.54, 10.25], [4.03, 11.16, 4.13], [3.0, 5.83, 13.56], [3.81, 7.82, 2.47], [13.46, 9.74, 3.14], [1.31, 1.87, 5.78], [12.98, 9.95, 10.29]], "Se": [[1.3, 4.5, 3.17], [10.53, 13.56, 11.51], [2.99, 1.94, 0.93], [7.53, 6.25, 4.48], [10.45, 5.06, 7.1], [7.36, 12.35, 12.83], [12.49, 1.44, 3.4], [7.52, 12.37, 5.02], [9.87, 1.39, 5.79], [8.55, 7.82, 1.16], [10.8, 7.5, 4.15], [10.34, 11.68, 2.61], [1.21, 11.89, 6.09], [10.81, 8.49, 7.63], [0.2, 6.57, 8.74], [9.03, 1.22, 1.56], [1.74, 9.03, 13.24], [0.67, 0.03, 12.57], [3.9, 11.81, 0.11], [4.22, 5.83, 6.24], [10.75, 11.72, 7.93], [9.72, 9.67, 11.14]], "Si": [[0.32, 6.33, 2.25], [10.83, 5.88, 10.76], [6.11, 4.94, 1.44], [9.51, 1.35, 8.01], [4.62, 1.65, 12.96], [5.56, 13.3, 0.32], [13.05, 7.74, 3.87], [7.62, 0.16, 8.81], [3.28, 3.81, 10.03], [5.85, 4.77, 4.91], [0.12, 0.24, 6.61], [3.4, 4.09, 7.58], [5.86, 11.92, 3.42], [10.68, 7.93, 1.89], [9.75, 3.55, 8.71], [5.08, 4.84, 11.04], [1.2, 3.7, 11.04], [2.09, 7.44, 1.24], [5.48, 8.65, 9.33], [11.46, 6.5, 8.62], [11.7, 10.03, 1.86], [4.72, 12.37, 7.57], [3.93, 10.94, 9.16], [4.68, 2.3, 6.69], [11.42, 3.63, 10.28], [8.16, 4.27, 10.18], [4.84, 6.82, 0.87], [11.08, 9.98, 9.34], [11.85, 9.35, 12.02], [13.54, 4.87, 5.07]]}}, "density": {"method": "The volume that VASP's r²SCAN+rVV10 gave after the learned potential's quench.", "known_error": "It was about 4% under the measured density in 32 chalcogenide glasses and films.", "g_per_cm3": 3.51}, "thermal_conductivity": {"method": "Calculated by the harmonic theory of Allen and Feldman, in r²SCAN+rVV10 without spin, by our plane-wave PAW DFT code. That relaxed the cell's atoms again at its volume, to 0.003 eV/Å, and found its force constants by perturbation theory, at 300 eV and Γ. They were interpolated to 4×4×4 wavevectors, with the long-ranged forces of the Born charges. A mode's diffusivity sums its couplings to the others by the heat flux, and we gave that sum's delta function a Gaussian's standard deviation of 0.62 meV, which is four spacings of the lower half of the modes. The modes have Bose–Einstein statistics, and the structure is frozen at every temperature. Anharmonicity, the long free paths of sound waves, any electrons' heat and a film's interfaces are left out.", "known_error": "It usually reads low, and it failed its check on changes. For about 35 chalcogenide glasses and films at room temperature, it gave a median of about 0.75 of the measured value, and 0.6 to 1.15 for eight in ten. Most bulk selenides read about 0.7, as did Ge₂Sb₂Te₅, the best-measured film, while one laboratory's films and two Te-rich glasses mostly read high. It followed the changes among bulk Ge–Ga–Se glasses, but among like tellurides it did worse than assuming none. Other temperatures are unchecked, and many such glasses soften or crystallise below 600 K.", "at_300_k_w_per_m_k": 0.229, "along_x_y_and_z_at_300_k_w_per_m_k": [0.262, 0.209, 0.217], "by_temperature_w_per_m_k": {"100 K": 0.19, "150 K": 0.211, "200 K": 0.221, "250 K": 0.226, "300 K": 0.229, "400 K": 0.233, "500 K": 0.234, "600 K": 0.235}}, "dielectric_response": {"method": "Perturbation theory in r²SCAN+rVV10 by our DFT code, on one shifted k-point, with the ions' part from the harmonic modes at Γ. One soft mode can dominate that part in a cell.", "known_error": "These weren't checked against measurements, and defect levels in a quenched cell's gap can inflate them. In 99 chalcogenide cells the electronic constant was a median 6% above that of a method in VASP, and the static one 9%. In this cell, the program warned that the k-points may be too few for this response.", "electronic_dielectric_constant": 9.11, "static_dielectric_constant": 12.3, "mean_born_charges_e": {"Ge": 0.9, "S": -1.67, "Se": -1.58, "Si": 1.35}}, "run_times": ["r²SCAN+rVV10 relaxation, perturbation theory with a field and Allen–Feldman sums in our DFT code (100 atoms): 590 s on 16 vCPUs (AMD EPYC)."]}